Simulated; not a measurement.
{"formula": "C13H10AgF3N4O3S", "space_group": "P-1", "property": "orbital make-up of the electronic states", "method": {"name": "r²SCAN+rVV10, with Löwdin's projections of the states", "program": "our DFT code", "known_error": "In our tests on 61 crystals, our DFT code and VASP agreed within 0.05 eV on a centre and 1 point on a share nine times in ten, but another choice of orbitals often changes a share by 10 to 60% of itself, and typically moves a centre by 0.1 eV, or by 0.3 for an early metal's d and 0.7 for a metal's p."}, "notes": ["Our DFT code projects the states on free atoms' orbitals, made orthogonal by Löwdin's method, and our own script averages over energy, so counts and shares are approximate.", "A shell's centre is the mean energy of the middle 80% of its filled states, over all its element's atoms, and its marks are the means around their 10% and 90% points. Its count includes its share of the bonds, so a formally empty shell has one too.", "Energies are from the valence-band top, and states are counted down to −12 eV. A shell may have gaps between its marks, so its centre is a mean and needn't be a level. Weight in a distant band can pull a mark far out, and the centre too.", "The shares of the highest filled and the lowest empty state are means over any states that are degenerate with them. Those within 0.3 eV can differ, since a flatter band nearby can outweigh that state.", "The rest of the states lies in shells that aren't named, such as most elements' outer s, or in no orbital, as between the atoms. Most metals' empty p shells aren't projected on, so their neighbours' counts and shares take in part of that weight.", "The remaining notes are on the crystal's structure and ground state.", "r²SCAN+rVV10 puts Cu's and Ag's filled d levels too high, so such a compound's gap is typically 0.6 to 1.1 eV too narrow, and can close."], "caution": "Some of these results are doubtful; see the notes after them.", "values": {"filled_shells": {"Ag 4d": {"electrons_per_atom": 9.8, "centre_eV": -2.14, "lower_mark_eV": -3.7, "upper_mark_eV": -0.8}, "C 2p": {"electrons_per_atom": 2.6, "centre_eV": -5.71, "lower_mark_eV": -10.5, "upper_mark_eV": -1.8}, "O 2p": {"electrons_per_atom": 4.8, "centre_eV": -3.7, "lower_mark_eV": -7.2, "upper_mark_eV": -1.5}, "N 2p": {"electrons_per_atom": 3.4, "centre_eV": -4.68, "lower_mark_eV": -9.5, "upper_mark_eV": -0.8}, "H 1s": {"electrons_per_atom": 0.7, "centre_eV": -6.49, "lower_mark_eV": -10.4, "upper_mark_eV": -3.4}, "S 3p": {"electrons_per_atom": 1.4, "centre_eV": -6.93, "lower_mark_eV": -10.7, "upper_mark_eV": -5.1}, "F 2p": {"electrons_per_atom": 5.1, "centre_eV": -6.81, "lower_mark_eV": -10.2, "upper_mark_eV": -4.9}}, "shares_within_0.3_eV_of_the_valence_band_top_percent": {"Ag 4d": 52, "N 2p": 19, "O 2p": 5, "C 2p": 5, "H 1s": 2, "the rest": 18}, "shares_within_0.3_eV_of_the_conduction_band_bottom_percent": {"C 2p": 67, "N 2p": 29, "Ag 4d": 1, "the rest": 3}, "shares_of_the_highest_filled_state_percent": {"Ag 4d": 51, "N 2p": 19, "O 2p": 5, "C 2p": 5, "H 1s": 2, "the rest": 18}, "shares_of_the_lowest_empty_state_percent": {"C 2p": 66, "N 2p": 30, "the rest": 4}}, "structure": {"cell": {"a": 8.777, "b": 8.766, "c": 10.68, "alpha": 74.89, "beta": 71.03, "gamma": 84.09}, "sites": [["Ag", "2i", 0.1224, 0.1282, 0.4437], ["C", "2i", 0.0563, 0.3754, 0.7661], ["C", "2i", 0.0918, 0.5449, 0.2237], ["C", "2i", 0.1086, 0.6507, 0.4042], ["C", "2i", 0.1134, 0.284, 0.6718], ["C", "2i", 0.1589, 0.451, 0.1236], ["C", "2i", 0.1744, 0.559, 0.312], ["C", "2i", 0.1904, 0.9964, 0.1898], ["C", "2i", 0.2696, 0.9095, 0.0956], ["C", "2i", 0.3951, 0.947, 0.2881], ["C", "2i", 0.4167, 0.6801, 0.6418], ["C", "2i", 0.4182, 0.8371, 0.0994], ["C", "2i", 0.4823, 0.8595, 0.197], ["C", "2i", 0.5003, 0.2575, 0.9973], ["O", "2i", 0.1164, 0.7575, 0.6652], ["O", "2i", 0.2213, 0.7926, 0.8415], ["O", "2i", 0.3059, 0.969, 0.612], ["N", "2i", 0.0325, 0.2704, 0.5881], ["N", "2i", 0.2501, 0.0127, 0.2863], ["N", "2i", 0.3053, 0.4001, 0.1037], ["N", "2i", 0.3569, 0.3141, 0.0055], ["H", "2i", 0.0754, 0.0548, 0.1897], ["H", "2i", 0.1262, 0.3833, 0.8312], ["H", "2i", 0.0838, 0.4261, 0.0676], ["H", "2i", 0.1679, 0.6638, 0.4752], ["H", "2i", 0.2259, 0.2173, 0.6619], ["H", "2i", 0.2176, 0.8973, 0.0196], ["H", "2i", 0.2891, 0.4985, 0.3072], ["H", "2i", 0.4019, 0.1923, 0.7981], ["H", "2i", 0.4403, 0.9655, 0.3659], ["H", "2i", 0.4361, 0.7221, 0.9363], ["S", "2i", 0.2457, 0.8154, 0.697], ["F", "2i", 0.3935, 0.5345, 0.7234], ["F", "2i", 0.438, 0.6689, 0.5141], ["F", "2i", 0.4464, 0.2665, 0.3565]], "relaxed_in": "r²SCAN+rVV10", "starting_structure": "a measured one from the Crystallography Open Database"}, "ground_state": {"method": "r²SCAN+rVV10", "program": "our DFT code", "energy_above_hull_meV_per_atom": 340, "magnetic_order": "none"}, "notes_on_the_results": {"notes": ["What a shell has below the lowest energy that is counted, as in the 2s bands of N, O and F, is left out, so its count can be short. That limit may run through a band here, so the marks and centres of C 2p, H 1s, S 3p and F 2p may depend on it.", "The remaining notes are on the crystal's structure and ground state.", "Its volume ends 6% smaller than in the measured structure from which it began. The calculation leaves out thermal and zero-point expansion."]}, "run_times": {"this_property": ["Our DFT code, r²SCAN+rVV10 single point with density of states (70 atoms, 3×3×3 k-mesh, 294-point k-mesh for the density of states): 4.5 min on 16 vCPUs (AMD EPYC)."]}}